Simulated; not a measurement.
{"formula": "Ba4Bi2O", "space_group": "I4/mmm", "property": "refractive index and optical absorption", "method": {"name": "r²SCAN+rVV10 by independent particles, moved to HSE06's gap, without excitons, local fields, phonons or spin–orbit coupling", "program": "dft", "known_error": "In our test on PbTe, whose gap spin–orbit coupling nearly closes, this method falsely made it a solar cell of 28% efficiency."}, "notes": ["If p, d or f levels of Bi form a band edge, spin–orbit coupling mixes them, which can shrink the spread between polarisations.", "The onsets share the error of HSE06's gap. In our tests on 56 compounds of Tl, Pb or Bi, HSE06 without spin–orbit coupling missed the measured gap by 0.5 eV on average, and was usually too wide.", "Coordinates of k are in the reciprocal axes of the conventional cell.", "The remaining notes are on the crystal's structure and ground state.", "The ground state's two gaps alone don't show whether spin–orbit coupling has inverted the bands.", "Without spin–orbit coupling, the gap in r²SCAN+rVV10 of a compound of Pb, Bi or Po can be far wider than the real one, as it is in PbTe and Bi₂Te₃.", "With spin–orbit coupling a gap in r²SCAN+rVV10 is usually too narrow, unless the bands are inverted, so it needn't be nearer the real one than the gap without."], "caution": "Some of these results are doubtful; see the notes after them.", "values": {"refractive_index_at_long_wavelengths": 2.98, "electronic_permittivity": 8.91, "refractive_index_at_589_nm": 3.83, "refractive_index_at_589_nm_by_polarisation": {"across c": 3.57, "along c": 4.32}, "birefringence_at_long_wavelengths": 0.123, "birefringence_at_589_nm": 0.744, "abbe_number": null, "onset_of_direct_absorption_at_1_per_μm_eV": 1.08, "onset_above_band_gap_eV": 0.02, "onset_of_direct_absorption_at_10_per_μm_eV": 1.91, "direct_absorption_at_589_nm_per_μm": 15, "efficiency_of_an_ideal_solar_cell_0.5_μm_thick_by_direct_absorption_percent": 30.7}, "structure": {"cell": {"a": 5.285, "c": 18.475}, "sites": [["Ba", "4c", 0, 0.5, 0], ["Ba", "4e", 0, 0, 0.1693], ["Bi", "4e", 0, 0, 0.3615], ["O", "2a", 0, 0, 0]], "relaxed_in": "r²SCAN+rVV10", "starting_structure": "a calculated one from the Open Quantum Materials Database"}, "ground_state": {"method": "r²SCAN+rVV10", "program": "dft", "energy_above_hull_meV_per_atom": 0, "magnetic_order": "none"}, "notes_on_the_results": {"notes": ["Spin–orbit coupling takes much of HSE06's gap, so this spectrum, which lacks it, may be far from the real one.", "Every transition is moved up by 0.21 eV, which makes the least direct gap 1.06 eV, as in HSE06. That is also its band gap.", "The transition across r²SCAN+rVV10's least direct gap, at the zone-boundary point k = (0, 0, 1), is allowed: its Kane energy 2|p|²/m is 3.09 eV, as a mean over polarisations (4.6 across c and 0.00 along c). That is summed over the 2 transitions within about 0.03 eV of the lowest.", "Some polarisation reaches 1 per μm at 1.07 eV, and at 1.61 eV all of them do, a spread of 0.55 eV. By axis, it is first reached at 1.07 eV across c and 1.61 eV along c.", "Up to 8 eV, the mean ε₂, smoothed, has peaks of 10 at 2.6 eV, 9.1 at 3.7 eV and 9.6 at 4.4 eV.", "Light of 589 nm lies above the direct gap, so the index there is the real part of a complex one, which we haven't tested and which can change fast with the wavelength. The mean index doesn't rise from 656 nm to 486, where it is 3.51 and 3.33, so it has no Abbe number.", "Sunlight (AM1.5G) offers 45.4 mA/cm² above the band gap of 1.06 eV, of which a film 500 nm thick on a mirror, with no reflection at its front, absorbs 43.8. With only the radiative loss of a perfect absorber with that gap, a film's efficiency would be 30.7%.", "Spin–orbit coupling, which is left out, narrows the least direct gap by 0.58 eV, and may move the onsets by as much. A solar cell's efficiency could be far from this one.", "Spin–orbit coupling may invert these bands, which would make this spectrum's edge false."]}, "run_times": {"this_property": ["HSE06 single point with band energies (7 atoms, 75 k-points, bands at 2 k-points): 19 s on 16 vCPUs (AMD EPYC).", "r²SCAN+rVV10 single point with independent-particle optics, 2 runs (7 atoms, 147 k-points): 19 s (1 k-point for the optics, 33 empty bands) and 2.2 min (65 empty bands) on 4 vCPUs (AMD EPYC).", "Together these used 15 vCPU-minutes."]}}